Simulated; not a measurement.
{"title": "Diffusion of Au through Mo₃Al, by Mo vacancies", "series": ["Au in intermetallic compounds, on a host atom's site", "Guests in Mo₃Al, on the Mo site"], "method": "Plane-wave PAW DFT in our DFT code, in a neutral periodic cell of the ideal crystal, of fixed size, at 0 K, with no zero-point energy or spin–orbit coupling. The learned potential PET-MAD-S 1.6 proposed starting structures, and gives none of the values. r²SCAN relaxed them with quicker settings: a 2×2×2 k-mesh, a smearing of 0.2 eV, coarser grids, larger cores for a host's late metals, and plane waves that fade out around 390 eV. r²SCAN's energies are single points at those structures, on a 5×5×5 mesh (interpolated from a coarser one) with that cutoff at 450 eV and a search for lower electronic and magnetic states, and are extrapolated from a smearing of 0.1 eV to none. PBEsol, RPBE and optB86b-vdW gave single points on the coarse mesh, with spin only where r²SCAN has moments and with those structures stretched to each one's own lattice, and take r²SCAN's correction for the mesh.", "search": "The potential found 10 forms and tried 47 paths between them. r²SCAN then made 12 relaxations, screened the saddles that could matter by single points, and made 5 climbing-image elastic bands, from bent starts. No saddle's vibrations were calculated. The search allows one vacancy, within 4.7 Å of the guest, and at most one host atom on a wrong site, so it leaves out clusters of vacancies. This is diffusion through the perfect lattice, while in a real film grain boundaries are often much faster.", "definitions": "The migration barrier is the highest saddle of the lowest path found on which the guest can travel without end, over the defect's lowest form. The pair has to travel as a whole, so the vacancy must also get round the guest, or leave it and come back. A binding energy is positive where the two attract. The activation energies are the highest saddle over the lone guest on its site, with and without the cost of making the vacancy, and hold at low temperature while few guests are paired. But where a vacancy costs less than the binding energy, most guests on these sites are paired in equilibrium, so the one with equilibrium vacancies counts from the pair, and equals the migration barrier. Clusters aren't allowed for. A guest that prefers another sort of site has to pay that difference too. A removed host atom goes to a reservoir at either of two limits. Each is where the host meets that pure element (body-centred cubic Mo; face-centred cubic Al) or, if that comes first, where the other element's vacancies cost nothing. Each method has its own limits, which are named as in r²SCAN. These are outer bounds, which ignore antisites, the host's other compounds and any that the guest would form. A relaxation volume is by how much the defect would swell a free crystal, and directions are on the conventional cell's three axes.", "known_errors": "Against measurements, the main method's activation energies with equilibrium vacancies, taken at a pure element's chemical potential or midway between the two and not at these records' narrower limits, were 51% off on average (2.25 eV, and at worst 101% too high, for Mo in MoSi₂) for 10 cases in TiC, ZrC, NbC, NiAl, MoSi₂, TiSi₂, CoSi₂ and TiN, and 9 were too high. That misses our mark for the values. The other functionals erred alike. The cell's size and the search's limits explain a part. The rest, which wasn't tested, is probably that real samples are off stoichiometry, and diffuse by clusters of defects or along boundaries. So diffusion in a real film may be many decades faster. The barrier wasn't checked apart from the other terms. In tests, a final mesh 1.6 times as dense moved 9 barriers by 0.01 eV on average (0.4% of their size, and 0.03 eV at most), and 21 vacancies' formation energies by 0.03 eV on average (1.4% of their size, and 0.13 eV at most). Cells of twice the size moved 14 barriers by 0.09 eV on average (3.0% of their size, and 0.39 eV at most), and 12 vacancies' formation energies by 0.07 eV on average (2.3% of their size, and 0.29 eV at most). VASP in our DFT code's place moved 7 barriers by 0.01 eV on average (0.3% of their size, and 0.02 eV at most), and 4 vacancies' formation energies by 0.01 eV on average (0.3% of their size, and 0.02 eV at most). The search can miss a lower path or form. Of 53 routes that a test searched again, twice as hard and with other potentials, 4 ended with a saddle or a resting form over 0.1 eV lower, and 2 with one that much higher, by up to 23% of the barrier. Binding energies are less sure in proportion. The denser mesh moved 7 of them by 0.03 eV on average (9% of their size, and 0.06 eV at most), and the larger cells moved 10 by 0.04 eV (10%, and 0.14 eV at most).", "doubts": ["Some of these results are doubtful; see the notes after them."], "host": {"name": "Mo₃Al", "structure": "Cr₃Si type (A15)", "space_group": "Pm-3n (223)", "r²SCAN lattice constants, Å": [4.947, 4.947, 4.947], "r²SCAN bulk modulus, GPa": 235, "supercell": "128 sites, at least 13.99 Å from their images", "formation energy, eV per atom": {"r²SCAN": -0.26, "PBEsol": -0.24, "RPBE": -0.23, "optB86b-vdW": -0.23}, "r²SCAN mean Bader charges, e": {"Mo": -0.39, "Al": 1.18}, "r²SCAN chemical potentials, in eV from the pure elements'": {"Mo-rich": {"Mo": 0.0, "Al": -1.03}, "Al-rich": {"Mo": -0.34, "Al": 0.0}}}, "values": {"migration barrier, eV": {"r²SCAN": 3.68, "PBEsol": 3.65, "RPBE": 3.43, "optB86b-vdW": 3.53}, "vacancy's formation energy, eV": {"against pure Mo": {"r²SCAN": 3.36, "PBEsol": 3.35, "RPBE": 3.05, "optB86b-vdW": 3.2}, "Mo-rich": {"r²SCAN": 3.36, "PBEsol": 3.35, "RPBE": 3.05, "optB86b-vdW": 3.2}, "Al-rich": {"r²SCAN": 3.02, "PBEsol": 3.03, "RPBE": 2.74, "optB86b-vdW": 2.9}}, "activation energy with equilibrium vacancies, eV": {"Mo-rich": {"r²SCAN": 5.63, "PBEsol": 5.59, "RPBE": 5.13, "optB86b-vdW": 5.33}, "Al-rich": {"r²SCAN": 5.29, "PBEsol": 5.28, "RPBE": 4.83, "optB86b-vdW": 5.03}}, "binding energy of the lowest pair, eV": {"r²SCAN": 1.41, "PBEsol": 1.41, "RPBE": 1.35, "optB86b-vdW": 1.4}, "activation energy at a fixed concentration of vacancies, eV": {"r²SCAN": 2.27, "PBEsol": 2.25, "RPBE": 2.08, "optB86b-vdW": 2.13}, "r²SCAN binding energy of a pair 4.63 Å apart, partly with the quicker settings, eV": 0.07, "the path's highest hop that moves the guest": {"in which": "the guest moves 3.02 Å", "its top over the lowest pair, eV": {"r²SCAN": 2.51, "PBEsol": 2.55, "RPBE": 2.29, "optB86b-vdW": 2.42}}, "directions": "That barrier is for travel along [0 1 0] or any equivalent. A vacancy that goes further than 4.7 Å from the guest wasn't tried, and might open more directions at that barrier.", "migration barrier in all three dimensions (an upper bound), eV": {"r²SCAN": 4.12, "PBEsol": 4.13, "RPBE": 3.87, "optB86b-vdW": 4.0}, "agreement": "r²SCAN, PBEsol, RPBE and optB86b-vdW put the migration barrier from 3.43 to 3.68 eV, a spread of 7% of r²SCAN's value."}, "rates": {"about": "Each is log₁₀ of a rate in s⁻¹, as ν exp(−E/kT) with that functional's energy. ν is 4.3 THz, the frequency in a sine-shaped well of the limiting hop's r²SCAN height, length and mass. That leaves out the entropy and the number of equivalent hops, which can add two or more decades, and an error of 0.1 eV is 0.75 decades at 400 °C.", "one pair's passages over the highest saddle": {"100 °C": {"r²SCAN": -37.1, "PBEsol": -36.7, "RPBE": -33.7, "optB86b-vdW": -35.0}, "400 °C": {"r²SCAN": -14.9, "PBEsol": -14.7, "RPBE": -13.0, "optB86b-vdW": -13.8}, "800 °C": {"r²SCAN": -4.7, "PBEsol": -4.5, "RPBE": -3.5, "optB86b-vdW": -3.9}}}, "the lowest form, in r²SCAN": {"form": "The guest is on a site of Mo, 0.28 Å from its centre. Empty site: Mo (2.2 Å from the guest).", "guest's nearest atoms' distances, Å": {"Al": [2.61, 2.61, 2.89, 2.89], "Mo": [2.78, 2.99, 2.99, 2.99, 2.99, 3.16, 3.16, 3.16, 3.16]}, "guest's Bader charge, e": -1.45, "guest's Bader volume, Å³": 24.0, "guest's moment, μB": 0.0, "relaxation volume, Å³": -2.7, "atoms around the guest (x y z from it, Å)": "Al -1.02 0.00 -2.41; Al -1.01 0.00 2.41; Mo 2.78 0.00 0.01; Al 1.51 2.46 0.00; Al 1.51 -2.46 0.00; Mo -0.95 2.55 -1.23; Mo -0.95 -2.55 1.24; Mo -0.95 2.55 1.24; Mo -0.95 -2.55 -1.24; Mo 1.52 1.24 -2.47; Mo 1.52 -1.24 -2.47; Mo 1.52 -1.24 2.48; Mo 1.52 1.24 2.48"}, "the highest saddle, in r²SCAN": {"on a hop in which": "an atom of Mo moves 3.17 Å", "that atom's nearest atoms' distances, Å": {"Al": [2.43, 2.54], "Mo": [2.44, 2.5, 2.99], "Au": [2.63]}, "guest's nearest atoms' distances, Å": {"Mo": [2.63, 2.65, 2.85, 2.88, 2.97, 3.07, 3.12, 3.22, 3.28], "Al": [2.63, 2.63, 2.89, 2.99]}, "guest's Bader charge, e": -1.57, "guest's Bader volume, Å³": 22.7, "guest's moment, μB": 0.0, "relaxation volume, Å³": 2.0, "atoms around the guest (x y z from it, Å)": "Mo -2.05 -1.47 0.75; Al 1.37 2.25 0.06; Al -1.18 -0.26 -2.34; Mo 2.64 -0.28 0.07; Mo -1.13 2.32 -1.20; Mo -1.14 2.30 1.30; Al -1.08 -0.13 2.68; Mo 1.35 1.00 -2.45; Al 1.25 -2.72 0.08; Mo 1.38 1.01 2.55; Mo 1.33 -1.49 -2.40; Mo 1.34 -1.47 2.53; Mo -1.24 -2.82 -1.13"}, "path": {"about": "Energies here are r²SCAN's with the quicker settings, over form A, which is the lowest with the final ones. These hops can be repeated without end, and each round advances the guest by 2.47 Å along [0 1 0] on average.", "forms": {"A": {"energy, eV": 0.0, "form": "The guest is on a site of Mo, 0.28 Å from its centre. Empty site: Mo (2.2 Å from the guest)."}, "B": {"energy, eV": 0.75, "form": "The guest is on a site of Mo, 0.02 Å from its centre. Empty site: Mo (3.0 Å from the guest)."}}, "hops": [{"from": "A", "to": "B", "in which": "an atom of Mo moves 3.17 Å", "top, eV": 3.63}, {"from": "B", "to": "B", "in which": "the guest moves 3.02 Å", "top, eV": 2.52}, {"from": "B", "to": "A", "in which": "an atom of Mo moves 3.17 Å", "top, eV": 3.63}]}, "notes_on_the_results": {"doubts": ["A host atom's hop limits the path, and atoms can take wrong sites well under its top. Cycles with two host atoms on wrong sites weren't tried, so the barrier is an upper bound."]}, "run_times": ["r²SCAN relaxation of the perfect supercell, in our DFT code (128 atoms): 73 s on 16 vCPUs (AMD EPYC).", "r²SCAN single points at the full cutoff, on the fine mesh with a search for lower electronic states, and on the coarse mesh, in our DFT code, 7 runs (127 to 128 atoms): 38 to 74 s each on one H100.", "single points in PBEsol, RPBE, optB86b-vdW, in our DFT code, 4 runs (127 to 128 atoms): 11 to 33 s each on one H100.", "relaxations of a reference crystal or molecule in each functional, in our DFT code, 8 runs (1 to 8 atoms): 5 to 21 s each on 8 vCPUs (AMD EPYC, Intel Xeon).", "a search for forms and paths with the learned potential PET-MAD-S 1.6, which only proposes structures (127 atoms): 709 s on 8 vCPUs (Intel Xeon).", "a stretch of the search for the lowest path, which is many r²SCAN relaxations and elastic bands, in our DFT code (127 atoms): 156 s on one H100.", "a search for single sites' forms with the learned potential PET-MAD-S 1.6, which only proposes structures, 2 runs (127 to 128 atoms): 127 to 300 s each on 4 vCPUs (AMD EPYC).", "r²SCAN relaxations of one site, in our DFT code, 2 runs (127 to 128 atoms): 159 to 239 s each on 8 vCPUs (AMD EPYC, AMD EPYC 9755)."]}